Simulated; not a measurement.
{"formula": "LiAc3Co2O9", "space_group": "P-3m1", "property": "refractive index and optical absorption", "method": {"name": "r²SCAN+U by independent particles, moved to HSE06's gap, without excitons, local fields, phonons or spin–orbit coupling", "program": "dft", "known_error": "We have no test on magnets, and in our tests on 54 other crystals with direct gaps over 1.2 eV, it missed the refractive index measured below the gap by 3% on average."}, "notes": ["In a magnet one shift for all transitions is crude, and those within an ion's own shell, which colour many such crystals, are missing.", "Spin–orbit coupling, which is left out, narrows the band gap by an estimated 0.15 eV, and may move the onsets by as much.", "The onsets share the error of HSE06's gap. In our tests on 44 magnetic insulators of 3d metals, HSE06 missed the measured gap, mostly an edge of absorption, by 0.7 eV on average, and was usually too wide.", "The remaining notes are on the crystal's structure and ground state.", "In our tests on oxides, the gap in r²SCAN with a U missed measured ones by 0.5 eV on average, and was about as often too wide as too narrow.", "With spin–orbit coupling a gap in r²SCAN+U is usually too narrow, so it needn't be nearer the real one than the gap without.", "r²SCAN+U can choose the wrong magnetic order, or give one to a crystal that really has none."], "caution": "Some of these results are doubtful; see the notes after them.", "values": {"refractive_index_at_long_wavelengths": 2.5, "electronic_permittivity": 6.27, "refractive_index_at_589_nm": 2.78, "refractive_index_at_589_nm_by_polarisation": {"across c": 2.77, "along c": 2.79}, "birefringence_at_long_wavelengths": 0.018, "birefringence_at_589_nm": 0.059, "abbe_number": null, "onset_of_direct_absorption_at_1_per_μm_eV": 2.66, "onset_above_band_gap_eV": 0.4, "onset_of_direct_absorption_at_10_per_μm_eV": 2.78, "direct_absorption_at_589_nm_per_μm": 0, "efficiency_of_an_ideal_solar_cell_0.5_μm_thick_by_direct_absorption_percent": 8.2}, "structure": {"cell": {"a": 5.49, "c": 6.745}, "sites": [["Li", "1a", 0, 0, 0], ["Co", "2d", "1/3", "2/3", 0.3296], ["Ac", "1b", 0, 0, 0.5], ["Ac", "2d", "1/3", "2/3", 0.8367], ["O", "3f", 0.5, 0, 0.5], ["O", "6i", 0.175, 0.825, 0.1768]], "relaxed_in": "r²SCAN+U (U = 2.3 eV on Co)", "starting_structure": "a calculated one from the Alexandria database"}, "ground_state": {"method": "r²SCAN+U", "program": "dft", "energy_above_hull_meV_per_atom": 0, "magnetic_order": "antiferromagnetic"}, "notes_on_the_results": {"notes": ["Every transition is moved up by 1.20 eV, which makes the least direct gap 2.58 eV, as in HSE06. The band gap in HSE06 is 2.26 eV, and without phonons nothing is absorbed between the two.", "The transition across r²SCAN+U's least direct gap is weak: its Kane energy 2|p|²/m is 0.02 eV, as a mean over polarisations (0.01 across c and 0.04 along c). No transition at that point up to 3.0 eV higher has a mean Kane energy of 1 eV.", "The polarisations' onsets lie close together: their spread, from where one reaches 1 per μm to where all do, is 0.07 eV.", "Up to 10 eV, the mean ε₂, smoothed by 0.1 eV, has peaks of 7.6 at 3.1 eV and 3.2 at 5.8 eV.", "The mean index rises by 0.3955 from 656 to 486 nm, for an Abbe number of 4.5, which doesn't count, since the crystal absorbs at or near those wavelengths.", "Sunlight (AM1.5G) offers 9.6 mA/cm² above the band gap of 2.26 eV, of which a film 500 nm thick on a mirror, with no reflection at its front, absorbs 4.6 by direct transitions. With only the radiative loss of a perfect absorber with that gap, a film's efficiency would be 8.2%. With so indirect a gap a real film also absorbs with a phonon's help, as silicon does, and could be far more efficient.", "The order of its spins splits polarisations that the given structure makes alike, so the spread of the onsets is unsure, and the birefringence may owe something to that order.", "The remaining notes are on the crystal's structure and ground state.", "The ground state's band edges weren't searched for again with spin–orbit coupling, so its gap with that may be too wide."]}, "run_times": {"this_property": ["HSE06 single point with band energies (30 atoms, 12 k-points, bands at 3 k-points, spin-polarised): 63 s on 32 vCPUs (Intel Xeon).", "r²SCAN+U single point with independent-particle optics, 2 runs (30 atoms, 144 k-points, spin-polarised): 70 s (1 k-point for the optics, 130 empty bands) and 69 min (173 empty bands, k·p interpolation between the k-points) on 16 vCPUs.", "Together these used 19 vCPU-hours."]}}